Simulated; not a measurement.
{"formula": "ScIr2PdB", "space_group": "P4/mmm", "property": "optical response and colour of a metal", "method": {"name": "r²SCAN", "program": "dft", "known_error": "In our tests on 21 metals, its reflectance near 633 nm missed the measured one by 4 percentage points in the median, but by 19 to 28 in copper, TiN and AuAl₂, and in an earlier test by 38 in VN."}, "notes": ["The spectrum is that of independent particles, without local fields or spin–orbit coupling. The free electrons' damping isn't calculated, but taken as 0.1 eV. The transitions between bands are smeared by 0.1 eV, and their lifetimes, which would smooth peaks and dips, are left out.", "A reflectance is a flat surface's at normal incidence, and the colour is that of its mirror reflection in daylight. They and ε are means over polarisations. The film is free-standing and has that mean ε, and the sunlight is AM1.5G. The sphere is far smaller than the wavelength, and a value for a range is a mean over photon energy. The dip is the lowest clear local minimum from 390 to 750 nm, and its place is only rough.", "The lowest plasmon is taken as the first energy at which ε₁ rises through zero with an ε₂ under 2, or under 5 if that zero is sharp. The strongest peak of energy loss can lie far higher. Over 8 eV ε₁ often grazes zero, so the plasmon can be many eV wide, and another zero could have counted. Its energy hasn't been tested against measurement."], "structure": {"cell": {"a": 4.123, "c": 4.174}, "sites": [["Sc", "1a", 0, 0, 0], ["Ir", "2e", 0, 0.5, 0.5], ["Pd", "1c", 0.5, 0.5, 0], ["B", "1d", 0.5, 0.5, 0.5]], "relaxed_in": "r²SCAN", "starting_structure": "a calculated one from the Alexandria database"}, "values": {"unscreened_plasma_energy_of_free_electrons_eV": 2.07, "least_unscreened_plasma_energy_over_polarisations_eV": 1.98, "polarisation_of_plasmon_and_onset": "along c", "lowest_plasmon_eV": 14.2, "interband_onset_eV": null, "reflectance_percent": {"450 nm": 47, "550 nm": 55, "633 nm": 55, "650 nm": 54}, "permittivity_at_633_nm": {"ε1": 13, "ε2": 29}, "dip_in_reflectance": {"wavelength_nm": 450, "reflectance_percent": 47}, "interband_ε2": {"0.5 eV": 24, "0.75 eV": 28, "1 eV": 35, "1.25 eV": 25, "1.5 eV": 21, "2 eV": 30, "3 eV": 22, "5 eV": 9.3}, "colour_CIELAB": {"L*": 79, "a*": -1, "b*": 6, "C*": 6}, "sunlight_absorbed_by_an_opaque_piece_percent": 47, "daylight_through_a_10_nm_film_percent": 21, "width_of_hyperbolic_range_eV": 0.0, "absorption_of_a_small_sphere_in_water_um2_per_um3": {"400 to 700 nm": 10, "700 to 1350 nm": 3.8}, "mean_interband_ε2_from_800_to_2500_nm": 28}, "ground_state": {"method": "r²SCAN", "program": "dft", "energy_above_hull_meV_per_atom": 109, "magnetic_order": "none"}, "notes_on_the_results": {"notes": ["The free electrons' plasma energy is 2.07 eV (2.0 across c and 2.2 along c). The plasmon is given for light polarised along c, where the crystal conducts best. That polarisation's ε₁ first rises through zero at 0.31 eV, but with an ε₂ of 31 that is too damped to count as a plasmon. The lowest zero that is sharp, or has little loss, is the plasmon at 14.20 eV.", "Up to 8 eV, the mean ε₂ of the transitions between bands has local peaks of 37 at 1.0 eV, 30 at 2.0 eV and 23 at 3.1 eV. For light polarised along c, the ε₂ of the transitions between bands is already over 1 at 0.3 eV, the lowest energy that is looked at, so no onset is given. A clear window, in which it stays under 1 just above the plasmon, is looked for only where the plasmon lies under 5 eV.", "At 633 nm, by axis, ε is 16 + 22i across c and 7.7 + 43i along c. Depending on the polarisation, it reflects 50% across c and 63% along c, a contrast of 13 points.", "The absorption of a small sphere of it in water has no strong, clear peak between 0.5 and 5 eV, but rises to 58 μm² per μm³ by 5 eV. The sphere's plasmon needs ε₁ near −3.5 and a small ε₂.", "From 2.03 eV to 2.71 eV, ε₁ is negative for one polarisation and positive for another, and that is the widest of several such stretches. But to count as hyperbolic it has to be larger in size than ε₂ in both, and no such range is 0.05 eV wide. Within that stretch it comes nearest at 2.35 eV, where ε is 12 + 18i across c and −10 + 15i along c."]}, "run_times": {"this_property": ["r²SCAN single point with independent-particle optics (5 atoms, 864 k-points, 78 bands, k·p interpolation between the k-points): 74 s on 4 vCPUs (Intel Xeon)."]}}